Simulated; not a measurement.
{"formula": "Eu", "space_group": "Im-3m", "property": "sound speeds, the Debye temperature, and rough estimates of the thermal conductivity", "method": {"name": "Christoffel's equation for sound, starting from the crystal as relaxed in LAK", "program": "VASP 6.6.1", "run_in": "LAK", "by_quantity": ["Debye temperature, longitudinal speed of sound, transverse speed of sound: LAK, from the elastic constants"], "in_general": "The elastic constants, from strained cells in the ground state's own method, give the speeds and the Debye temperature. Cahill's model gives the conductivity of a glass, and Slack's formula a rough one for the crystal, with no scattering calculated and the anharmonicity guessed from Poisson's ratio. In our test on 51 measured crystals, with r²SCAN's elastic constants, Slack's was typically off by a factor of 2.6, either way. The ground state's own program gives the stresses. Our own scripts fit the elastic constants to them, and apply the published formulas."}, "values": {"longitudinal_sound_speed_of_a_polycrystal_in_km/s": 2.42, "shear_sound_speed_of_a_polycrystal_in_km/s": 1.38, "Debye_mean_of_the_sound_speeds_in_km/s": 1.46, "highest_sound_speed_in_any_direction_in_km/s": 2.82, "lowest_sound_speed_in_any_direction_in_km/s": 0.87, "acoustic_impedance_of_a_polycrystal_in_MRayl": 13.6, "Debye_temperature_from_the_elastic_constants_in_K": 122, "least_lattice_thermal_conductivity_at_300_K_by_Cahill's_model_in_W/(m_K)": 0.23, "lattice_thermal_conductivity_at_300_K_by_Slack's_formula_in_W/(m_K)": null}, "structure": {"cell": {"a": 4.476}, "sites": [["Eu", "2a", 0, 0, 0]], "relaxed_in": "LAK", "starting_structure": "a measured one from the Crystallography Open Database"}, "notes_on_the_results": {"notes": ["Sound, from the elastic constants by VASP's LAK: in a polycrystal 2.42 km/s lengthwise and 1.38 in shear, from a bulk modulus of 18.8 GPa, a shear modulus of 10.6 GPa and a density of 5.63 g/cm³. Its acoustic impedance is 13.6 MRayl.", "The three waves' speeds in km/s are 2.08, 1.86 and 1.86 along a. Over all directions they range from 0.87 to 2.82.", "Debye temperature: 122 K, from a mean speed of 1.46 km/s, which is over the single crystal's directions and weights the slowest waves most.", "Cahill's model gives 0.23 W/(m K) at 300 K for the conductivity that its lattice would have as a glass, which is roughly the least that it could have.", "In LAK it is a metal, whose electrons carry and scatter heat, so Slack's estimate is left out."]}, "run_times": {"this_calculation": ["The learned potential PET-OMat, finite-difference Hessian to precondition DFT's relaxation, 3 runs (1 atom): 1 s each on 4 vCPUs (AMD EPYC), summing to 3 s.", "VASP, LAK relaxation in a fixed cell for the elastic constants, 2 runs (1 atom, 21×21×21 k-mesh, spin-polarised, 1 step): 25 to 40 min each on 32 vCPUs (AMD EPYC).", "VASP, LAK relaxation in a fixed cell for the elastic constants (1 atom, 21×21×21 k-mesh, spin-polarised, 1 step): 4.2 min on 16 vCPUs (AMD EPYC).", "Together these used 36 vCPU-hours."]}}